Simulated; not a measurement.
{"formula": "Ca2PtAl", "space_group": "R3m", "property": "orbital make-up of the electronic states", "method": {"name": "r²SCAN+rVV10, with Löwdin's projections of the states", "program": "our DFT code", "known_error": "In our tests on 61 crystals, our DFT code and VASP agreed within 0.05 eV on a centre and 1 point on a share nine times in ten, but another choice of orbitals often changes a share by 10 to 60% of itself, and typically moves a centre by 0.1 eV, or by 0.3 for an early metal's d and 0.7 for a metal's p."}, "notes": ["Our DFT code projects the states on free atoms' orbitals, made orthogonal by Löwdin's method, and our own script averages over energy, so counts and shares are approximate.", "A shell's centre is the mean energy of the middle 80% of its filled states, over all its element's atoms, and its marks are the means around their 10% and 90% points. Its count includes its share of the bonds, so a formally empty shell has one too.", "Energies are from the Fermi level, and states are counted down to −12 eV, or −17 for Al 3p. A shell may have gaps between its marks, so its centre is a mean and needn't be a level. Weight in a distant band can pull a mark far out, and the centre too.", "Densities of states are of both spins, and are converged to about 5%, except beside narrow peaks and in dips. Those at the Fermi level are averaged over about 0.1 eV, so beside a steep edge they take in its tail.", "The rest of the states lies in shells that aren't named, such as most elements' outer s, or in no orbital, as between the atoms. Most metals' empty p shells aren't projected on, so their neighbours' counts and shares take in part of that weight.", "The empty d shell of Ca is projected on for the shares, and not for the counts.", "The d shell of Ca is wide enough to take in part of the neighbours' states, so its weight at the Fermi level can be too high.", "These states are calculated without spin–orbit coupling, which would split Pt 5d."], "structure": {"cell": {"a": 4.28, "c": 21.902}, "sites": [["Ca", "3a", 0, 0, 0], ["Ca", "3a", 0, 0, 0.1763], ["Pt", "3a", 0, 0, 0.421], ["Al", "3a", 0, 0, 0.7551]], "relaxed_in": "r²SCAN+rVV10", "starting_structure": "a calculated one from the Alexandria database"}, "values": {"filled_shells": {"Pt 5d": {"electrons_per_atom": 9.3, "centre_eV": -3.65, "lower_mark_eV": -4.7, "upper_mark_eV": -2.7}, "Al 3p": {"electrons_per_atom": 2.7, "centre_eV": -2.6, "lower_mark_eV": -5.0, "upper_mark_eV": -0.2}}, "states_at_the_fermi_level_per_eV_per_atom": 0.66, "mean_states_per_eV_per_atom_in_ranges_from_the_fermi_level": {"−1.5 to 0 eV": 0.49, "−0.3 to 0 eV": 0.69, "0 to 0.3 eV": 0.68, "0 to 1.5 eV": 0.73}, "shares_at_the_fermi_level_percent": {"Al 3p": 37, "Ca 3d": 32, "Pt 5d": 8, "the rest": 23}, "states_at_the_fermi_level_per_eV_per_atom_of_its_element": {"Ca 3d": 0.43, "Pt 5d": 0.2, "Al 3p": 0.97}}, "ground_state": {"method": "r²SCAN+rVV10", "program": "our DFT code", "energy_above_hull_meV_per_atom": 79, "magnetic_order": "none"}, "notes_on_the_results": {"notes": ["Within 1.5 eV of the Fermi level the density of states, per eV and atom and averaged over about 0.1 eV, is highest (0.89) at the upper end of that range. Within 1.5 eV of the Fermi level it is lowest (0.26) at the lower end of that range."]}, "run_times": {"this_property": ["Our DFT code, r²SCAN+rVV10 single point with density of states, 2 runs (4 atoms, 10×10×10 k-mesh, 18×18×18 k-mesh for the density of states): 20 to 24 s each on 16 vCPUs (AMD EPYC).", "Of these, the runs added for the analysis of the shells (methods run: r²SCAN+rVV10) used 6.4 vCPU-minutes.", "Of these, the runs added for the analysis of the Fermi level (methods run: r²SCAN+rVV10) used 5.3 vCPU-minutes.", "A calculation may also rest on runs that weren't added for it."]}}